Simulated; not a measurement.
{"formula": "Y8Te", "space_group": "P-62m", "property": "relaxed structure and formation energy", "method": {"name": "r²SCAN", "program": "dft", "known_error": "On alloys and other crystals with few anions or none in our tests, it missed measured formation enthalpies by 0.05 eV per atom and volumes by 1.5% on average. Its competing phases and elements may have used any of our builds. Put on one zero, their energies agreed within 0.13 meV per atom in nine of ten, but about one magnetic run in fifty ended in another state."}, "notes": ["A learned potential took the relaxation's first steps, and DFT finished it. No distortion of lower symmetry was looked for, except any that an order of spins or orbitals brings, so the crystal may be unstable against one.", "The values with spin–orbit coupling rest on a further run, with no atom moved and the spins started along c. All the others leave it out.", "The hull is built from a list of measured and predicted phases of these elements, in the same method. Most of those were relaxed by a learned potential and then loosely by DFT, which in a few left the potential's cell as it was.", "In our tests the cohesive energies of 22 transition metals missed by 0.4 eV per atom on average, and a compound carries its elements' errors in proportion.", "The states at the Fermi level are averaged over about 0.1 eV.", "A label such as Y1 counts that element's sites, in the structure's order.", "The formation energy is relative to hcp Y (ferromagnetic in r²SCAN, unlike the real metal; the moments lower that metal by about 40 meV per Y atom) and trigonal Te.", "Our list of phases has no other structure of this formula, so none was compared."], "caution": "Some of these results are doubtful; see the notes after them.", "structure": {"cell": {"a": 9.306, "c": 3.854}, "sites": [["Y", "2c", "1/3", "2/3", 0], ["Y", "3f", 0.2682, 0, 0], ["Y", "3g", 0.6104, 0, 0.5], ["Te", "1b", 0, 0, 0.5]], "relaxed_in": "r²SCAN", "before_relaxation": {"source": "a calculated one from the Open Quantum Materials Database", "space_group": "P-62m", "cell": {"a": 9.254, "c": 3.808}, "sites": [["Y", "2c", "1/3", "2/3", 0], ["Y", "3f", 0.2724, 0, 0], ["Y", "3g", 0.6167, 0, 0.5], ["Te", "1b", 0, 0, 0.5]]}}, "values": {"formation_energy_eV_per_atom": -0.336, "energy_above_hull_meV_per_atom": 16, "cohesive_energy_eV_per_atom": 4.25, "band_gap_eV": 0.0, "states_at_fermi_level_per_eV_per_atom": 0.86, "unenhanced_sommerfeld_coefficient_mJ_per_K2_per_mol_of_atoms": 2.03, "density_g_per_cm3": 4.82, "volume_Å3_per_atom": 32.12, "magnetic_order": "antiferromagnetic", "kind_of_order_is_decided_in_this_method": true, "net_moment_μB_per_formula_unit": 0.0, "formation_energy_with_spin_orbit_eV_per_atom": -0.334, "band_gap_with_spin_orbit_eV": 0.0, "states_at_fermi_level_with_spin_orbit_per_eV_per_atom": 0.86, "dimensions_of_bonding": 3, "is_polar": false, "nearest_neighbours_Å": {"Y–Te": 3.15, "Y–Y": 3.45}, "neighbours": {"Y1": "11 Y (3 at 3.45, 6 at 3.46 and 2 at 3.85 Å)", "Y2": "2 Te at 3.15 Å and 10 Y at 3.45 to 3.85 Å", "Y3": "12 Y at 3.46 to 3.85 Å and 1 Te at 3.63 Å", "Te": "9 Y (6 at 3.15 and 3 at 3.63 Å)"}, "lowest_mixture_of_other_formulas": [{"formula": "Y", "share_of_atoms": 0.593}, {"formula": "Y8Te3", "space_group": "C2/m", "share_of_atoms": 0.407, "formation_energy_eV_per_atom": -0.863, "structure_is_from": "the Materials Project"}], "energy_above_that_mixture_meV_per_atom": 16}, "notes_on_the_results": {"notes": ["The relaxed crystal is itself among the listed phases, one built by analogy with a form of Lu₈Te.", "DFT often gives a metal weak moments that the real one lacks, so this one's may not be real."]}, "run_times": {"relaxation_and_ground_state": ["The learned potential PET-MAD, first guess at the structure, which DFT may not use (9 atoms): 14 s on 4 vCPUs (AMD EPYC).", "r²SCAN single point, 8 runs (9 atoms): from 12 s (360 k-points, light settings) to 40 s (250 k-points, spin-polarised, light settings) on 4 vCPUs (AMD EPYC), summing to 3.8 min.", "r²SCAN single point, 6 runs (spin-polarised): from 22 s (18 atoms, 5×5×5 k-mesh, light settings) to 1.8 min (18 atoms, 180 k-points, light settings) on 16 vCPUs (AMD EPYC), summing to 4.4 min.", "r²SCAN relaxation, 3 runs (9 atoms, 160 k-points, spin-polarised): from 32 s to 39 s (both of those: 6 steps) on 16 vCPUs (AMD EPYC), summing to 1.8 min.", "r²SCAN single point with band energies (9 atoms, 351 k-points, bands at 113 k-points, spin-polarised): 54 s on 16 vCPUs (AMD EPYC).", "r²SCAN single point with density of states (9 atoms, 128 k-points, 1,024-point k-mesh for the density of states, spin-polarised): 27 s on 16 vCPUs (AMD EPYC).", "r²SCAN+SOC single point with density of states (9 atoms, 128 k-points, 1,024-point k-mesh for the density of states): 82 s on 16 vCPUs (AMD EPYC).", "Together these used 2.6 vCPU-hours."]}}